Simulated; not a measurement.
{"formula": "MnTiO3", "space_group": "R-3", "property": "each d shell's own U and V, and the gap and moments with them", "method": {"name": "linear response for U and V, starting from the crystal as relaxed in r²SCAN+U (U = 1.7 eV on Mn and 1.4 eV on Ti)", "program": "dft", "settings": {"element": "Mn"}, "run_in": "PBEsol+U+V", "as_run": ["The DFT code calculated U and V by linear response in PBEsol, in the ground state's magnetic order and with no atom moved, and repeated that until they were self-consistent."], "by_quantity": ["band gap, spin moment of Mn: PBEsol with its own U and V"], "in_general": "U, the repulsion within a d shell, and V, that with the ligands' p shells, come from their occupations' response to shifted levels, self-consistently in PBEsol, on the ground state's structure and magnetic order. A U belongs to its functional and orbitals, here the 2+ ions'. Gaps missed measured ones by 0.7 eV on average. A 3d oxide's valence top can be falsely O p, as in LiCoO₂. The DFT code calculates the states, their responses and each U and V. Our own scripts take means, gaps and orbitals' shares from its outputs, and the middle of any V that it gives only as a range.", "caveats": ["U and V are calculated, but the orbitals on which they act were chosen here partly for giving gaps nearer to some measured ones, perhaps including this crystal's."]}, "notes": ["The DFT code calculated U and V by linear response in PBEsol, in the ground state's magnetic order and with no atom moved, and repeated that until they were self-consistent."], "values": {"mean_U_by_linear_response_in_eV": 6.71, "mean_V_to_the_ligands_by_linear_response_in_eV": 0.89, "band_gap_by_PBEsol+U+V_in_eV": 4.04, "largest_moment_of_an_atom_by_PBEsol+U+V_in_μB": 4.18, "d_share_of_the_valence-band_top_by_PBEsol+U+V_in_%": 30}, "structure": {"cell": {"a": 5.143, "c": 14.29}, "sites": [["Mn", "6c", 0, 0, 0.1408], ["Ti", "6c", 0, 0, 0.3525], ["O", "18f", 0.015, 0.3775, 0.9227]], "relaxed_in": "r²SCAN+U (U = 1.7 eV on Mn and 1.4 eV on Ti)", "starting_structure": "a measured one from the Crystallography Open Database"}, "notes_on_the_results": {"notes": ["U: Mn 6.71 and Ti 5.83 eV. V: Mn–O 1.00 eV at 2.11 Å and 0.77 eV at 2.27 Å; Ti–O 1.25 eV at 1.88 Å and 0.98 eV at 2.09 Å.", "Raising the d levels of one Mn atom drives electrons out of its shell at 0.0431 per eV with the potential held, and at 0.0339 once the other electrons have responded. U is roughly the difference of those two rates' reciprocals.", "Occupations of the natural d orbitals, out of 1: Mn, 5.16 electrons, majority 0.99 × 5 and minority 0.07 × 2, 0.02 × 3; Ti, 1.98 electrons, 0.28 × 2, 0.14 × 3 of each spin.", "Band gap: U and V give 4.04 eV, the same U alone gives 3.57 eV, and plain PBEsol gives 1.49 eV.", "Moments within atomic spheres, with U and V, with the same U alone and with neither, in turn: Mn 4.18, 4.20 and 3.95 μB.", "Within 0.3 eV of the k-mesh's band edges, the valence band is 68% O p, 25% Mn d and 5% Ti d, and the conduction band 82% Ti d, 8% O p and 3% Mn d. Here d is counted on the 2+ ions' orbitals. So large a U sinks the filled d levels too far: the top came out mostly O p even in oxides whose real top is a 3d shell's, such as LiCoO₂, so this can't show whether the real top is d or p."]}, "run_times": {"this_calculation": ["PBEsol+U+V self-consistent Hubbard parameters by DFPT with ground states and bands (10 atoms, 3×3×3 k-mesh, 9-point q-mesh, spin-polarised): 2.2 min on 16 vCPUs (AMD EPYC)."]}}